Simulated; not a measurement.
{"formula": "Y2CSe", "space_group": "R-3m", "property": "refractive index and optical absorption", "method": {"name": "r²SCAN by independent particles, moved to HSE06's gap, without excitons, local fields, phonons or spin–orbit coupling", "program": "dft", "known_error": "In our tests on 54 crystals with direct gaps over 1.2 eV, it missed the refractive index measured below the gap by 3% on average, while Abbe numbers were about a quarter too high, and absorption near the edge was often only half the measured."}, "notes": ["Coordinates of k are in the reciprocal axes of the conventional cell."], "caution": "The crystal's structure or ground state is in some doubt; see the notes after the results.", "values": {"refractive_index_at_long_wavelengths": 3.46, "electronic_permittivity": 12.0, "refractive_index_at_589_nm": 3.36, "refractive_index_at_589_nm_by_polarisation": {"across c": 3.26, "along c": 3.57}, "birefringence_at_long_wavelengths": 0.273, "birefringence_at_589_nm": 0.317, "abbe_number": null, "onset_of_direct_absorption_at_1_per_μm_eV": 0.85, "onset_above_band_gap_eV": 0.48, "onset_of_direct_absorption_at_10_per_μm_eV": 1.19, "direct_absorption_at_589_nm_per_μm": 23, "efficiency_of_an_ideal_solar_cell_0.5_μm_thick_by_direct_absorption_percent": 6.1}, "structure": {"cell": {"a": 3.77, "c": 19.7}, "sites": [["Y", "6c", 0, 0, 0.2658], ["C", "3a", 0, 0, 0], ["Se", "3b", 0, 0, 0.5]], "relaxed_in": "r²SCAN", "starting_structure": "a calculated one from the Alexandria database"}, "ground_state": {"method": "r²SCAN", "program": "dft", "energy_above_hull_meV_per_atom": 0, "magnetic_order": "none"}, "notes_on_the_results": {"notes": ["Every transition is moved up by 0.36 eV, which makes the least direct gap 0.85 eV, as in HSE06. The band gap in HSE06 is 0.37 eV, and without phonons nothing is absorbed between the two.", "The transition across r²SCAN's least direct gap, at the zone-boundary point k = (0, 0.5, 1), is allowed: its Kane energy 2|p|²/m is 1.20 eV, as a mean over polarisations (1.8 across c and 0.00 along c).", "Some polarisation reaches 1 per μm at 0.85 eV, and at 1.08 eV all of them do, a spread of 0.24 eV. By axis, it is first reached at 0.85 eV across c and 1.08 eV along c.", "Up to 8 eV, the mean ε₂, smoothed, has peaks of 8.1 at 2.9 eV, 8.2 at 5.3 eV and 9.7 at 6.2 eV.", "Light of 589 nm lies above the direct gap, so the index there is the real part of a complex one, which we haven't tested and which can change fast with the wavelength. The mean index doesn't rise from 656 nm to 486, where it is 3.38 and 3.05, so it has no Abbe number.", "Sunlight (AM1.5G) offers 67.3 mA/cm² above the band gap of 0.37 eV, of which a film 500 nm thick on a mirror, with no reflection at its front, absorbs 52.3 by direct transitions. With only the radiative loss of a perfect absorber with that gap, a film's efficiency would be 6.1%.", "Spin–orbit coupling, which is left out, narrows the band gap by 0.08 eV, but hardly changes the least direct one.", "The onsets share the error of HSE06's gap. In our tests on 27 semiconductors to which it gave under 1 eV, HSE06 missed the measured gap by 0.2 eV on average.", "The remaining notes are on the crystal's structure and ground state.", "In r²SCAN, a gap as narrow as this crystal's is often half the real one, or less."]}, "run_times": {"this_property": ["HSE06 single point with band energies, 2 runs (4 atoms, 196 k-points): 10 s (bands at 5 k-points) and 13 s (bands at 1 k-point) on 16 vCPUs (AMD EPYC).", "r²SCAN single point with independent-particle optics, 2 runs (4 atoms, 864 k-points): 9 s (1 k-point for the optics, 16 empty bands) and 3.7 min (27 empty bands) on 4 vCPUs (AMD EPYC).", "Together these used 21 vCPU-minutes."]}}